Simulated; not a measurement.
{"step": "HCOOH* → HCO* + OH*", "covered_by": "Br*, 6 in the cell, or 5.3 a nm²", "face": "Mo(110)", "about": "Part of a network of reactions for the thermal atomic layer deposition of Mo on itself. The slab was cut from the crystal at rev-vdW-DF2's lattice (a = 3.149 Å), and is 6.7 Å thick, with its lowest 50% of atoms held. In rev-vdW-DF2's tests of this slab with Cl, CO and an adatom, a finer k-mesh than the energies' moved an energy of adsorption by up to 0.03 eV (1.5%), a wider cell (where the site was the same) by 0.02 eV (0.8%), and more held layers by 0.02 eV (0.9%), where the percentages are of those energies' mean size. ", "method": "Plane-wave PAW DFT in our DFT code. rev-vdW-DF2 made the structures and vibrations, from starts that learned potentials proposed, and r²SCAN+rVV10, optB88-vdW and RPBE are single points on those structures. optB88-vdW is close kin to rev-vdW-DF2, so their agreement shows little. RPBE has no dispersion, so it binds large fragments too weakly, to the slab and to each other. A star marks what is adsorbed. Energies are electronic, with no zero-point energy unless they say so. PET-MAD ran with D3 dispersion. The slab is Mo64, with its lowest 32 atoms held, in a cell of 1.12 nm² by 22.5 Å, with a dipole correction. Its k-mesh is 2×2 shifted for structures and 3×3 for energies, which are extrapolated from a Gaussian smearing of 0.2 eV. Each energy had a search for lower electronic states. rev-vdW-DF2's also tested for a magnet, and the other methods have spin only where it found one. In a bond or a structure the slab's atoms are marked (s) and the layer's (l), and z is from the slab's highest atom under the layer alone. Atoms count as bonded within 1.22 times the sum of their covalent radii plus 0.1 Å, and hollows of different stacking aren't told apart. Wavenumbers are with the slab held still, so by the reduced mass the stretch of a bond to one of its atoms is too low, by up to about half where that atom is much the lighter. The layer is held still too, so the stretch of a heavy atom's bond to one of its light atoms can be several times too low. The layer's copies are spectators, and whatever the equation names is added to them. Every structure has that same count, which stay whole on the slab but are arranged anew, and its energy is taken against the layer alone, as its own search arranged it, which needn't be the lowest way. What is added can squeeze the spectators into the rest of a small cell, which can cost more than on a wide face at this coverage. Only a metal atom that is added, bare or in a complex, may bond to spectators, and not if one of its ligands is their like. Any other bond to one counts as another species, and so as another step. Whether such a layer would form, or last at a process's temperature, isn't tested here. Each reactant and product is at its lowest found, in a cell of its own with the whole layer.", "the_layer_alone_in_rev-vdW-DF2": {"copies_by_their_bonds": {"Br to 3 Mo": 6}}, "search": "The learned potential PET-MAD began 18 scans and 40 guesses with the bonds half made, tried tops in 112 further arrangements of the spectators, and refined the lowest. DFT tried 3 of its lowest paths, and a lower one may exist. Moves between sites, of the spectators too, are taken to be faster than the step.", "known_errors": ["Against 15 barriers of small molecules on Ru, Rh, Ir and NiAl, derived from measurements (three are those of functionals that match molecular beams, one of them RPBE), the mean absolute error was 0.41 eV (46% of the mean size) in rev-vdW-DF2, 0.50 (55%) in r²SCAN+rVV10, 0.35 (39%) in optB88-vdW and 0.16 (18%) in RPBE. On average rev-vdW-DF2 put the 7 from the gas 0.56 eV (77%) too low, the 5 splittings on the surface 0.29 eV (31%) too low and the 3 recombinations 0.28 eV (22%) too high. In rev-vdW-DF2, 29 differences between them of over 0.2 eV (0.87 on average) were 58% off, and 86% had the right sign. So rev-vdW-DF2 missed our pass mark (0.2 eV and 25%, with differences under 50% off and 85% right in sign). RPBE met it. Trends between faces are barely tested. No measured case had a halogen, a precursor or a large ligand, or was on Mo or a silicide.", "That check is of clean faces. Among spectators only two values were checked, water's binding among O on Ru and CO's barrier to burning among O on Rh (with 0.44 of a layer, against the measured 0.5), and the mean absolute error was 0.18 eV (20% of the mean size) in rev-vdW-DF2, 0.33 (37%) in r²SCAN+rVV10, 0.18 (21%) in optB88-vdW and 0.27 (30%) in RPBE. These are too few for a pass.", "A lower arrangement may exist. A fragment that is no step's reactant has seldom had such a start.", "Of 161 random states and tops on covered faces, a search twice as long from another seed found one lower by over 0.1 eV for 29 (18%), by 1.12 eV at most, and only a higher one for 25. It found one for 1 of the 2 that had none.", "In 14 random cases with no spin in the narrower cells, VASP's r²SCAN+rVV10 gave the saddles' heights over their two ends within 0.008 eV of this program's on average (1.0% of their mean size), and 0.04 eV at worst."], "outcome": "The top is a saddle that was converged on DFT's forces, with a negative curvature along its mode. DFT relaxations from its two sides gave the structures before and after it. Those could stop at 0.05 eV/Å, so either may be a shelf and no true minimum.", "top_above_the_reactants_eV": {"covered": {"rev-vdW-DF2": 0.26, "r²SCAN+rVV10": 0.28, "optB88-vdW": 0.26, "RPBE": 0.3, "range": "0.04 eV, 15% of their mean size (0.02 eV without RPBE)"}, "clean": {"rev-vdW-DF2": 0.25, "r²SCAN+rVV10": 0.28, "optB88-vdW": 0.22, "RPBE": 0.21}}, "top_above_the_free_molecule_eV": {"covered": {"rev-vdW-DF2": -0.78, "r²SCAN+rVV10": -1.02, "optB88-vdW": -0.78, "RPBE": 0.47, "range": "1.49 eV, 195% of their mean size (0.24 eV without RPBE)", "signs": "differ, but only by RPBE's"}, "clean": {"rev-vdW-DF2": -1.44, "r²SCAN+rVV10": -1.65, "optB88-vdW": -1.5, "RPBE": -0.46}}, "top_above_the_products_eV": {"covered": {"rev-vdW-DF2": 1.62, "r²SCAN+rVV10": 1.78, "optB88-vdW": 1.64, "RPBE": 1.5, "range": "0.28 eV, 17% of their mean size (0.16 eV without RPBE)"}, "clean": {"rev-vdW-DF2": 1.75, "r²SCAN+rVV10": 1.91, "optB88-vdW": 1.72, "RPBE": 1.6}}, "reaction_energy_eV": {"covered": {"rev-vdW-DF2": -1.36, "r²SCAN+rVV10": -1.5, "optB88-vdW": -1.38, "RPBE": -1.2, "range": "0.30 eV, 22% of their mean size (0.14 eV without RPBE)", "signs": "agree"}, "clean": {"rev-vdW-DF2": -1.5, "r²SCAN+rVV10": -1.63, "optB88-vdW": -1.49, "RPBE": -1.39}}, "rise_of_the_top_from_the_clean_face_eV": {"rev-vdW-DF2": 0.66, "r²SCAN+rVV10": 0.63, "optB88-vdW": 0.72, "RPBE": 0.93, "range": "0.30 eV, 41% of their mean size (0.09 eV without RPBE)", "signs": "agree"}, "rates": {"about": "By transition-state theory, at kT/h over the highest in free energy of the top and the two sides, with no tunnelling, diffusion or count of equivalent paths. Where two fragments meet, a constant is per site, and is to be multiplied by both coverages. The adsorbate's atoms vibrate harmonically on a rigid slab, with imaginary modes and those under 50 cm⁻¹ raised to that, which understates the entropy of what is loosely bound. They leave out the layer's own vibrations and the entropy of its arrangements.", "°C": [200, 300, 400], "forward": {"rev-vdW-DF2_zero_point_change_to_the_top_eV": -0.07, "rev-vdW-DF2_prefactor_over_the_top_at_300_°C_per_s": "8.4e+12", "log10_rate_constant_per_s": {"rev-vdW-DF2": [10.8, 11.2, 11.5], "r²SCAN+rVV10": [10.6, 11.1, 11.4], "optB88-vdW": [10.8, 11.2, 11.5], "RPBE": [10.4, 10.9, 11.2], "range": [0.4, 0.3, 0.3], "range_without_RPBE": [0.2, 0.1, 0.1]}}, "backward": {"rev-vdW-DF2_zero_point_change_to_the_top_eV": 0.01, "rev-vdW-DF2_prefactor_over_the_top_at_300_°C_per_s": "5.4e+12", "log10_rate_constant_per_s": {"rev-vdW-DF2": [-4.7, -1.7, 0.5], "r²SCAN+rVV10": [-6.4, -3.0, -0.7], "optB88-vdW": [-4.9, -1.8, 0.3], "RPBE": [-3.4, -0.6, 1.4], "range": [3.0, 2.4, 2.1], "range_without_RPBE": [1.7, 1.3, 1.2]}}, "from_the_gas": {"about": "Of an ideal gas that is trapped at every collision, and then either leaves or takes this step, on 15 sites a nm². It assumes a free way to where the path begins, which may be a ready hole in the layer, so the real chance may be orders of magnitude lower.", "collisions_per_site_and_s_at_10_Pa": [12000.0, 11000.0, 10000.0], "log10_chance_per_collision_if_the_way_in_is_free": {"rev-vdW-DF2": [0.0, 0.0, 0.0], "r²SCAN+rVV10": [0.0, 0.0, 0.0], "optB88-vdW": [0.0, 0.0, 0.0], "RPBE": [-9.8, -8.9, -8.2], "range": [9.8, 8.9, 8.2], "range_without_RPBE": [0.0, 0.0, 0.0]}}}, "in_rev-vdW-DF2": {"apart": {"HCOOH*": "O to 2 Mo; C to 3 Mo; O to 1 Mo", "HCO*": "C to 3 Mo; O to 3 Mo", "OH*": "O to 3 Mo"}, "along_the_path": {"before": {"eV_against_the_top_on_the_structures_mesh": -0.26, "parting_C2–O4_Å": 1.47, "bonded": "O to 2 Mo; C to 3 Mo; O to 1 Mo"}, "top": {"eV_against_the_top_on_the_structures_mesh": 0.0, "parting_C2–O4_Å": 1.87, "bonded": "O to 2 Mo; C to 3 Mo; O to 1 Mo"}, "after": {"eV_against_the_top_on_the_structures_mesh": -1.53, "parting_C2–O4_Å": 3.15, "bonded": "O to 2 Mo; C to 3 Mo; O to 3 Mo"}}, "at_the_top": {"bonds_to_the_slab_Å": {"O1–Mo(s)": [2.14, 2.17], "C2–Mo(s)": [2.29, 2.37, 2.47], "O4–Mo(s)": [2.09]}, "own_bonds_Å": {"O1–C2": 1.36, "C2–H3": 1.1, "O4–H5": 0.98}, "bader_charge_e": -1.18, "bader_charges_e": {"O1": -1.11, "C2": 0.29, "H3": 0.09, "O4": -0.99, "H5": 0.55}, "work_function_eV": {"the_layer_alone": 4.43, "with_it": 4.39}, "wavenumbers_cm-1": "364i 166 219 278 319 426 443 476 651 727 956 1028 1213 2972 3504", "to_the_nearest_spectators_Å": ["H5–Br(l) 2.50", "C2–Br(l) 3.34", "O1–Br(l) 3.35"], "structure_Å": "O1 0.00 0.00 1.56; C2 1.34 -0.26 1.63; H3 1.62 -0.71 2.59; O4 2.02 1.42 2.11; H5 1.26 1.90 2.51; Mo(s) -0.07 -1.41 -0.04; Mo(s) -0.87 1.23 0.00; Mo(s) 2.65 -1.20 0.01; Mo(s) 1.99 1.36 0.02; Br(l) -0.97 2.99 2.15; Br(l) 3.96 -2.27 2.07; Br(l) -0.37 -3.29 2.08"}}, "notes": ["In RPBE the reactant lies above the free molecule at this structure, so barriers and rates from that state mean little there."], "doubts": ["The barrier to getting through the layer from the gas has no estimate here, and may be what limits this step."], "run_times": ["a search for a fragment's layers with the learned potential PET-MAD (78 atoms): 1,186 s on 16 vCPUs (AMD EPYC).", "anneals by molecular dynamics, and relaxations with a learned potential, and not DFT (70 atoms): 137 s on one shared H100.", "relaxations with a learned potential, and not DFT (70 atoms): 1 s on one shared H100.", "rev-vdW-DF2 relaxation of a slab in our DFT code, 5 runs (70 atoms): 35 to 64 s each on 16 vCPUs (AMD EPYC).", "rev-vdW-DF2 single point on a slab in our DFT code, with a search for lower electronic states, 3 runs (70 to 75 atoms): 38 to 393 s each on 16 vCPUs (AMD EPYC).", "a search for a fragment's poses with the learned potential PET-MAD (69 atoms): 295 s on 16 vCPUs (AMD EPYC).", "a search for a step's saddles with the learned potential PET-MAD, 2 runs (69 to 75 atoms): 391 to 990 s each on 16 vCPUs (AMD EPYC, Intel Xeon).", "a search for a fragment's poses among spectators with the learned potential PET-MAD (75 atoms): 291 s on 16 vCPUs (AMD EPYC).", "rev-vdW-DF2 search for a saddle and its ends in our DFT code, with the learned potential PET-MAD choosing the steps (75 atoms): 1,129 s on 16 vCPUs (AMD EPYC).", "r²SCAN+rVV10 single point on a slab in our DFT code, with a search for lower electronic states, 2 runs (70 to 75 atoms): 92 to 181 s each on 16 vCPUs (AMD EPYC, Intel Xeon).", "optB88-vdW single point on a slab in our DFT code, with a search for lower electronic states, 2 runs (70 to 75 atoms): 28 to 71 s each on 16 vCPUs (AMD EPYC).", "RPBE single point on a slab in our DFT code, with a search for lower electronic states, 2 runs (70 to 75 atoms): 28 to 51 s each on 16 vCPUs (AMD EPYC).", "rev-vdW-DF2 force constants of an adsorbate by finite differences in our DFT code (75 atoms): 834 s on 16 vCPUs (AMD EPYC)."]}